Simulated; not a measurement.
{"formula": "La2Ni4AgGe3", "space_group": "P-4m2", "property": "optical response and colour of a metal", "method": {"name": "r²SCAN", "program": "dft", "known_error": "In our tests on 21 metals, its reflectance near 633 nm missed the measured one by 4 percentage points in the median, but by 19 to 28 in copper, TiN and AuAl₂, and in an earlier test by 38 in VN."}, "notes": ["The spectrum is that of independent particles, without local fields or spin–orbit coupling. The free electrons' damping isn't calculated, but taken as 0.1 eV. The transitions between bands are smeared by 0.1 eV, and their lifetimes, which would smooth peaks and dips, are left out.", "A reflectance is a flat surface's at normal incidence, and the colour is that of its mirror reflection in daylight. They and ε are means over polarisations. The film is free-standing and has that mean ε, and the sunlight is AM1.5G. The sphere is far smaller than the wavelength, and a value for a range is a mean over photon energy. The dip is the lowest clear local minimum from 390 to 750 nm, and its place is only rough.", "r²SCAN misplaces the f levels of La, so the transitions from or to them are unreliable.", "The lowest plasmon is taken as the first energy at which ε₁ rises through zero with an ε₂ under 2, or under 5 if that zero is sharp. The strongest peak of energy loss can lie far higher. Over 8 eV ε₁ often grazes zero, so the plasmon can be many eV wide, and another zero could have counted. Its energy hasn't been tested against measurement."], "values": {"unscreened_plasma_energy_of_free_electrons_eV": 3.94, "least_unscreened_plasma_energy_over_polarisations_eV": 2.98, "polarisation_of_plasmon_and_onset": "across c", "lowest_plasmon_eV": 14.13, "interband_onset_eV": null, "reflectance_percent": {"450 nm": 43, "550 nm": 52, "633 nm": 56, "650 nm": 55}, "permittivity_at_633_nm": {"ε1": -2.1, "ε2": 19}, "dip_in_reflectance": {"wavelength_nm": 720, "reflectance_percent": 52}, "interband_ε2": {"0.5 eV": 70, "0.75 eV": 31, "1 eV": 22, "1.25 eV": 20, "1.5 eV": 17, "2 eV": 18, "3 eV": 9.6, "5 eV": 7.3}, "plasmonic_quality_−ε1/ε2_at_633_nm": 0.11, "colour_CIELAB": {"L*": 77, "a*": 1, "b*": 10, "C*": 10}, "sunlight_absorbed_by_an_opaque_piece_percent": 44, "daylight_through_a_10_nm_film_percent": 30, "width_of_hyperbolic_range_eV": 0.0, "absorption_of_a_small_sphere_in_water_um2_per_um3": {"400 to 700 nm": 21, "700 to 1350 nm": 7.1}, "mean_interband_ε2_from_800_to_2500_nm": 28}, "structure": {"cell": {"a": 4.242, "c": 9.697}, "sites": [["La", "2g", 0, 0.5, 0.2456], ["Ni", "1a", 0, 0, 0], ["Ni", "1b", 0.5, 0.5, 0], ["Ni", "2g", 0, 0.5, 0.6373], ["Ag", "1c", 0.5, 0.5, 0.5], ["Ge", "1d", 0, 0, 0.5], ["Ge", "2g", 0, 0.5, 0.8803]], "relaxed_in": "r²SCAN", "starting_structure": "a calculated one from the Alexandria database"}, "ground_state": {"method": "r²SCAN", "program": "dft", "energy_above_hull_meV_per_atom": 39, "magnetic_order": "none"}, "notes_on_the_results": {"notes": ["The free electrons' plasma energy is 3.94 eV (4.3 across c and 3.0 along c). The plasmon is given for light polarised across c, where the crystal conducts best. That polarisation's ε₁ first rises through zero at 1.43 eV, but with an ε₂ of 16 that is too damped to count as a plasmon. The lowest zero that is sharp, or has little loss, is the plasmon at 14.13 eV.", "Up to 8 eV, the mean ε₂ of the transitions between bands has a local peak of 10 at 4.2 eV. For light polarised across c, the ε₂ of the transitions between bands is already over 1 at 0.3 eV, the lowest energy that is looked at, so no onset is given. A clear window, in which it stays under 1 just above the plasmon, is looked for only where the plasmon lies under 5 eV.", "The absorption of a small sphere of it in water has no strong, clear peak between 0.5 and 5 eV, but rises to 59 μm² per μm³ by 5 eV. The sphere's plasmon needs ε₁ near −3.5 and a small ε₂.", "From 2.50 eV to 3.25 eV, ε₁ is negative for one polarisation and positive for another, and that is the widest of several such stretches. But to count as hyperbolic it has to be larger in size than ε₂ in both, and no such range is 0.05 eV wide. Within that stretch it comes nearest at 2.55 eV, where ε is −1.8 + 12i across c and 1.1 + 7.4i along c."]}, "run_times": {"this_property": ["r²SCAN single point with independent-particle optics (10 atoms, 384 k-points, 192-point k-mesh for the optics, 177 bands, k·p interpolation between the k-points): 2.6 min on 4 vCPUs (AMD EPYC)."]}}